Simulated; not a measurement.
{"material": "amorphous SiO₂/largely crystalline HfO₂ with an oxide layer of 50% Ta and 50% Tl", "family": "dipole layers between amorphous silica and largely crystalline hafnia", "design": {"dopant": "Tl", "codopant": "Ta", "share": 50}, "added_cations_1e14_per_cm2": {"Ta": 3.63, "Tl": 3.63}, "method": "Learned potentials made this structure. NEP89 quenched the two films, and PET-MAD relaxed them, and then, with every mass set to 25 u, melted the middle of the stack at 5000 K, held it at 3200 K for 4.5 ps, cooled it to 1400 K in 9 ps and then to 100 K, and relaxed it. r²SCAN at 500 eV (PAW, Γ point, dipole correction) then relaxed it for up to 12 steps, towards 0.12 eV/Å. Atoms tagged 0 stayed where the potentials put them, and those tagged 2 moved as one body. The undoped stacks' and crystalline oxides' values were calculated beforehand in the DFT code, with the same PAW files. A threshold shift is the vacuum step of a blank, which is the same stack with a layer of HfO₂, less this stack's.", "check_against_measurements": "This method missed its check: for six elements, differences between mean shifts were 0.32 V off, where 0.25 was allowed and predicting no change gives 0.44. That supports a large change's direction, and not its size. The other quantities are unchecked. No measured shift was compared for Tl.", "limits": "There is no silicon channel, gate metal or fixed charge, and the layer was put at the interface by hand. The potentials have no explicit long-range electrostatics. PET-MAD's energies favour large dipoles more than r²SCAN's do, so it probably exaggerates differences between layers. The slab's free faces can set its gap. The melt's height is fixed by an assumed volume for each oxide, which the added thickness mostly repeats.", "note": "This is one small glass. Its step scatters from glass to glass by 0.6 to 1.2 V, depending on the layer, so only the mean of many is a prediction. A state's shares are as the DFT code divides it among the atoms, and another division would give other shares.", "zero_of_the_shifts": "The blank only adds HfO₂ to HfO₂, which should shift nothing, yet its vacuum step lies 0.26 ± 0.05 V from that of the stack with no layer, for an unknown cause. So the zero of these shifts is unsure by about that much, and those from the blank were mostly more negative than the measured ones.", "threshold_shift_of_all_cells_V": {"mean": -0.627, "standard_error": 0.073, "cells": 128, "mean_from_the_stack_with_no_layer": -0.362}, "r2SCAN": {"vacuum_step_hafnia_less_silica_eV": -0.214, "slab_gap_eV": 3.273, "highest_filled_state_shares": {"Si": 0.0, "O": 0.7, "Hf": 0.05, "Tl": 0.25, "Ta": 0.0}, "lowest_empty_state_shares": {"Si": 0.01, "O": 0.33, "Hf": 0.03, "Tl": 0.59, "Ta": 0.04}, "threshold_shift_V": -1.386, "largest_force_left_eV_per_angstrom": 0.11, "dopants": {"Ta": {"effective_coordination_number": 4.76, "oxygen_bond_angstrom": 1.933, "share_of_its_oxygens_on_Si": 0.0, "share_of_its_oxygens_on_Hf": 0.89}, "Tl": {"effective_coordination_number": 2.98, "oxygen_bond_angstrom": 2.66, "share_of_its_oxygens_on_Si": 0.08, "share_of_its_oxygens_on_Hf": 0.85}}, "Si_O_Si_bridges": 47, "oxygens_on_one_Si": 2, "O_O_bonds": 0}, "structure_from_the_learned_potentials": {"cell_angstrom": [10.5, 10.5, 29.0], "elements": "Si Si Si Si O Si O O O O O O O O Si O Si O O O O Si Si O Si O Si Si O Si O Si O O Si O O Si Si O Si O O O Si O Si O O O O O O O O Si O O O Si O O O O O O Si O O O Si O O O O Hf Hf Hf O O Hf O Hf O Hf O O Hf O O Hf Hf O O Hf Hf O O Hf Hf O O O O Hf O O Hf O Hf O O Hf O O O O O O O Hf O O O O Hf Hf O O O O O Hf Hf O O O O O O O O Hf Hf Tl O Ta Ta O O Tl Tl O Tl O O O O O O Ta Ta O O", "tags": "10110101010010101001100110010000001010010001110011011111001011010101111012222222211112211112212111111122111221212121221211121121221112221212222211111111111111111111", "positions_angstrom": [[5.443, 10.014, 12.561], [0.029, 0.477, 6.003], [4.337, 1.212, 10.632], [1.432, 1.043, 9.666], [0.359, 4.674, 5.364], [9.394, 2.507, 10.795], [9.82, 3.483, 7.386], [8.724, 1.196, 11.515], [0.684, 6.24, 7.574], [6.88, 9.757, 11.78], [0.181, 1.954, 5.352], [3.672, 9.9, 7.655], [10.32, 7.575, 9.803], [10.15, 7.222, 5.375], [4.504, 3.924, 9.282], [7.643, 7.976, 5.453], [10.306, 6.184, 8.922], [6.54, 6.491, 7.251], [8.519, 3.264, 5.083], [4.957, 10.478, 9.77], [1.466, 8.321, 11.916], [5.299, 6.483, 8.263], [2.772, 0.63, 7.054], [4.284, 4.343, 12.471], [8.339, 10.125, 11.176], [7.267, 3.893, 7.305], [9.726, 9.904, 8.524], [3.126, 4.993, 11.575], [4.418, 3.445, 7.754], [9.18, 8.419, 5.879], [9.658, 9.838, 5.204], [4.358, 3.107, 6.184], [4.987, 6.878, 5.172], [2.139, 1.494, 8.282], [0.2, 4.971, 11.57], [1.559, 10.446, 6.212], [5.64, 9.892, 14.118], [0.732, 6.16, 5.944], [6.57, 6.749, 5.662], [5.268, 7.991, 8.877], [3.713, 6.039, 5.835], [9.44, 8.628, 7.498], [3.912, 6.239, 7.439], [4.961, 2.598, 10.099], [4.245, 9.237, 9.006], [1.654, 4.705, 12.226], [8.556, 4.02, 8.26], [9.779, 0.637, 7.448], [4.932, 1.018, 12.134], [10.13, 6.419, 12.118], [2.232, 6.563, 5.442], [0.346, 2.094, 10.209], [5.469, 5.258, 9.326], [9.413, 9.053, 11.82], [8.453, 3.113, 9.61], [10.462, 7.881, 11.416], [7.074, 5.351, 5.012], [8.817, 5.601, 8.583], [9.686, 3.726, 11.862], [9.993, 3.36, 5.775], [0.429, 5.104, 9.969], [2.708, 1.031, 10.688], [3.708, 4.437, 5.487], [0.611, 10.137, 9.402], [3.584, 1.677, 6.095], [4.103, 4.505, 15.441], [7.146, 3.866, 5.681], [3.155, 4.406, 10.052], [3.002, 8.649, 9.868], [8.473, 9.982, 9.557], [3.023, 8.158, 11.407], [5.812, 2.971, 5.45], [7.824, 5.656, 20.246], [0.787, 6.657, 23.935], [7.79, 6.656, 23.928], [4.29, 0.038, 22.457], [6.039, 2.702, 23.558], [7.789, 0.04, 22.459], [6.039, 4.173, 22.165], [9.542, 6.701, 21.972], [9.538, 2.702, 23.564], [4.598, 0.243, 20.35], [4.782, 9.303, 15.856], [9.829, 1.472, 18.132], [5.925, 6.335, 19.629], [6.04, 6.7, 21.972], [9.54, 4.173, 22.174], [2.068, 0.887, 15.442], [0.773, 2.496, 15.86], [4.091, 2.638, 19.233], [4.44, 3.096, 14.041], [7.79, 5.288, 22.455], [7.785, 3.85, 23.985], [2.838, 9.272, 15.068], [0.79, 5.29, 22.46], [9.098, 1.523, 19.966], [9.007, 6.512, 17.726], [0.417, 7.866, 19.604], [2.692, 4.254, 19.523], [3.666, 0.603, 18.41], [2.937, 1.844, 14.008], [7.035, 7.89, 18.755], [2.536, 1.453, 21.975], [2.538, 9.426, 22.174], [0.536, 9.907, 18.614], [4.716, 9.362, 17.879], [4.402, 7.265, 15.856], [0.787, 0.04, 22.461], [6.041, 1.45, 21.975], [5.859, 2.054, 19.997], [2.536, 6.704, 21.977], [2.345, 4.1, 17.531], [4.289, 5.288, 22.456], [3.396, 6.595, 11.553], [4.291, 6.655, 23.93], [7.676, 0.13, 20.311], [9.538, 9.424, 22.169], [4.29, 3.848, 23.983], [5.161, 5.59, 17.861], [6.04, 9.422, 22.168], [6.007, 9.468, 19.431], [6.0, 0.896, 18.425], [7.658, 2.868, 19.901], [0.789, 1.407, 23.936], [2.495, 9.533, 19.274], [9.736, 6.066, 19.534], [2.539, 2.702, 23.561], [4.337, 5.182, 20.392], [7.788, 9.098, 23.985], [0.786, 9.1, 23.986], [2.74, 6.372, 18.487], [1.016, 5.359, 20.332], [2.471, 7.653, 19.957], [2.538, 7.952, 23.562], [4.29, 9.097, 23.984], [0.789, 3.85, 23.988], [0.28, 0.223, 20.353], [7.789, 1.407, 23.934], [9.653, 7.91, 15.468], [4.288, 1.406, 23.93], [2.539, 4.174, 22.172], [9.539, 1.453, 21.978], [6.04, 7.95, 23.558], [9.538, 7.951, 23.558], [5.769, 6.427, 13.886], [1.765, 0.875, 17.621], [1.131, 8.318, 15.458], [3.584, 5.807, 16.721], [6.227, 2.733, 14.53], [1.242, 8.574, 17.194], [6.791, 3.298, 16.728], [8.735, 0.632, 15.022], [1.361, 2.752, 19.546], [10.283, 5.014, 15.28], [9.156, 9.522, 17.8], [10.068, 4.311, 18.237], [1.873, 6.516, 15.576], [4.247, 8.943, 12.141], [4.68, 7.916, 20.038], [0.525, 10.173, 14.917], [8.387, 8.1, 16.946], [0.667, 2.887, 17.76], [3.982, 0.732, 16.357], [6.808, 8.595, 16.084]]}, "structure_after_r2SCAN": {"cell_angstrom": [10.5, 10.5, 29.0], "elements": "Si Si Si Si O Si O O O O O O O O Si O Si O O O O Si Si O Si O Si Si O Si O Si O O Si O O Si Si O Si O O O Si O Si O O O O O O O O Si O O O Si O O O O O O Si O O O Si O O O O Hf Hf Hf O O Hf O Hf O Hf O O Hf O O Hf Hf O O Hf Hf O O Hf Hf O O O O Hf O O Hf O Hf O O Hf O O O O O O O Hf O O O O Hf Hf O O O O O Hf Hf O O O O O O O O Hf Hf Tl O Ta Ta O O Tl Tl O Tl O O O O O O Ta Ta O O", "tags": "10110101010010101001100110010000001010010001110011011111001011010101111012222222211112211112212111111122111221212121221211121121221112221212222211111111111111111111", "positions_angstrom": [[5.449, 9.938, 12.589], [0.029, 0.477, 6.003], [4.342, 1.183, 10.652], [1.433, 1.044, 9.67], [0.359, 4.674, 5.364], [9.385, 2.501, 10.792], [9.82, 3.483, 7.386], [8.718, 1.19, 11.5], [0.684, 6.24, 7.574], [6.876, 9.744, 11.771], [0.181, 1.954, 5.352], [3.672, 9.9, 7.655], [10.318, 7.575, 9.791], [10.15, 7.222, 5.375], [4.502, 3.908, 9.292], [7.643, 7.976, 5.453], [10.308, 6.179, 8.927], [6.54, 6.491, 7.251], [8.519, 3.264, 5.083], [4.948, 10.458, 9.774], [1.47, 8.294, 11.896], [5.299, 6.483, 8.263], [2.772, 0.63, 7.054], [4.235, 4.217, 12.475], [8.335, 10.118, 11.179], [7.267, 3.893, 7.305], [9.726, 9.904, 8.524], [3.121, 4.943, 11.59], [4.418, 3.445, 7.754], [9.18, 8.419, 5.879], [9.658, 9.838, 5.204], [4.358, 3.107, 6.184], [4.987, 6.878, 5.172], [2.139, 1.494, 8.282], [0.191, 4.962, 11.568], [1.559, 10.446, 6.212], [5.65, 9.712, 14.135], [0.732, 6.16, 5.944], [6.57, 6.749, 5.662], [5.275, 7.994, 8.861], [3.713, 6.039, 5.835], [9.44, 8.628, 7.498], [3.912, 6.239, 7.439], [4.957, 2.571, 10.099], [4.234, 9.222, 9.01], [1.637, 4.67, 12.22], [8.556, 4.02, 8.26], [9.779, 0.637, 7.448], [4.929, 0.967, 12.162], [10.126, 6.413, 12.105], [2.232, 6.563, 5.442], [0.34, 2.093, 10.202], [5.465, 5.25, 9.321], [9.417, 9.046, 11.805], [8.447, 3.107, 9.6], [10.464, 7.873, 11.408], [7.074, 5.351, 5.012], [8.817, 5.601, 8.583], [9.665, 3.726, 11.849], [9.993, 3.36, 5.775], [0.427, 5.096, 9.966], [2.708, 1.025, 10.694], [3.708, 4.437, 5.487], [0.617, 10.136, 9.39], [3.584, 1.677, 6.095], [4.074, 4.111, 15.469], [7.146, 3.866, 5.681], [3.148, 4.379, 10.05], [2.999, 8.604, 9.854], [8.474, 9.98, 9.553], [3.027, 8.108, 11.4], [5.812, 2.971, 5.45], [7.88, 5.264, 20.241], [0.848, 6.236, 23.943], [7.851, 6.236, 23.936], [4.351, -0.383, 22.465], [6.1, 2.282, 23.566], [7.85, -0.381, 22.467], [6.1, 3.752, 22.173], [9.603, 6.281, 21.98], [9.6, 2.281, 23.572], [4.666, -0.177, 20.355], [4.842, 8.942, 15.844], [9.867, 1.07, 18.144], [5.979, 5.921, 19.622], [6.102, 6.28, 21.98], [9.601, 3.752, 22.182], [2.14, 0.501, 15.462], [0.765, 2.057, 15.881], [4.116, 2.206, 19.26], [4.418, 2.842, 13.951], [7.851, 4.867, 22.462], [7.846, 3.429, 23.993], [2.902, 8.898, 15.057], [0.851, 4.869, 22.468], [9.164, 1.144, 19.99], [9.068, 6.115, 17.725], [0.489, 7.466, 19.598], [2.74, 3.824, 19.552], [3.718, 0.194, 18.431], [2.958, 1.531, 14.05], [7.094, 7.492, 18.73], [2.597, 1.032, 21.983], [2.599, 9.005, 22.182], [0.592, 9.488, 18.635], [4.804, 8.962, 17.864], [4.44, 6.89, 15.848], [0.848, -0.381, 22.468], [6.102, 1.029, 21.982], [5.915, 1.647, 20.02], [2.597, 6.283, 21.984], [2.379, 3.678, 17.568], [4.35, 4.868, 22.464], [3.39, 6.544, 11.546], [4.352, 6.234, 23.938], [7.743, -0.265, 20.312], [9.599, 9.004, 22.176], [4.351, 3.427, 23.991], [5.217, 5.2, 17.847], [6.101, 9.001, 22.176], [6.077, 9.069, 19.432], [6.05, 0.504, 18.437], [7.709, 2.464, 19.934], [0.85, 0.987, 23.943], [2.563, 9.126, 19.285], [9.797, 5.673, 19.551], [2.6, 2.281, 23.568], [4.404, 4.761, 20.393], [7.849, 8.678, 23.993], [0.847, 8.679, 23.994], [2.795, 5.964, 18.499], [1.059, 4.942, 20.341], [2.558, 7.254, 19.973], [2.599, 7.532, 23.57], [4.351, 8.676, 23.992], [0.85, 3.429, 23.996], [0.34, -0.2, 20.36], [7.85, 0.986, 23.942], [9.735, 7.498, 15.499], [4.35, 0.985, 23.937], [2.6, 3.754, 22.179], [9.6, 1.032, 21.986], [6.101, 7.53, 23.566], [9.599, 7.53, 23.566], [6.16, 6.101, 14.156], [1.818, 0.49, 17.644], [1.195, 7.931, 15.472], [3.62, 5.443, 16.722], [6.197, 2.515, 14.45], [1.353, 8.193, 17.203], [6.671, 2.838, 16.717], [9.01, 0.502, 15.312], [1.364, 2.353, 19.587], [10.224, 4.709, 15.444], [9.2, 9.125, 17.782], [10.116, 3.921, 18.23], [1.91, 6.124, 15.606], [4.236, 8.923, 12.107], [4.744, 7.506, 20.035], [0.585, 9.793, 14.942], [8.428, 7.693, 16.955], [0.718, 2.487, 17.783], [4.034, 0.34, 16.382], [6.853, 8.095, 16.01]]}, "run_times": ["melt and quench of 2 cells with the learned potential PET-MAD, 64 runs (164 atoms): 2,117 to 5,622 s each on 4 vCPUs (AMD EPYC, Intel Xeon).", "r²SCAN relaxation, 128 runs (164 atoms): 115 to 777 s each on 16 vCPUs (AMD EPYC, Intel Xeon).", "HSE06 single point, 4 runs (164 atoms): 643 to 810 s each on 16 vCPUs (AMD EPYC)."]}